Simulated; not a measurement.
{"formula": "Cd3P2", "space_group": "P4_2/nmc", "property": "relaxed structure and ground state", "method": {"name": "RPBE", "program": "dft", "in_general": "The crystal is relaxed with density functional theory in a plane-wave PAW code, using RPBE, a GGA functional, with spin. DFT starts from a learned potential's guess (PET-MAD or PET-OMat) where that lies near the starting structure, and from the starting structure too where the guess goes far. A few collinear magnetic orders are tried wherever a moment survives, and the relaxation keeps the starting symmetry unless such an order lowers it. All this is at 0 K, for perfectly ordered crystals, without zero-point energy, spin–orbit coupling, a Hubbard U or long-range dispersion forces.", "caveats": ["This is the tetragonal Cd₃P₂, of the Zn₃P₂ type. It has also been described as cubic."]}, "structure": {"origin_choice": 2, "cell": {"a": 8.979, "c": 12.626}, "sites": [["Cd", "8g", 0.25, 0.0419, 0.1352], ["Cd", "8g", 0.25, 0.5059, 0.4032], ["Cd", "8g", 0.25, 0.5378, 0.8506], ["P", "4c", 0.75, 0.25, 0.0075], ["P", "4d", 0.25, 0.25, 0.4929], ["P", "8f", 0.0075, 0.9925, 0.25]], "relaxed_in": "RPBE", "starting_structure": "a calculated one from the Materials Project", "before_relaxation": {"space_group": "P4_2/nmc", "origin_choice": 2, "cell": {"a": 8.803, "c": 12.35}, "sites": [["Cd", "8g", 0.25, 0.0389, 0.1323], ["Cd", "8g", 0.25, 0.5069, 0.4002], ["Cd", "8g", 0.25, 0.5353, 0.8505], ["P", "4c", 0.75, 0.25, 0.0078], ["P", "4d", 0.25, 0.25, 0.4909], ["P", "8f", 0.0075, 0.9925, 0.25]]}}, "values": {"volume_Å3_per_atom": 25.45, "density_g_per_cm3": 5.21, "formation_energy_eV_per_atom": -0.096, "band_gap_eV": 0.0, "magnetic_order": "none"}, "notes_on_the_results": {"notes": ["Relaxed Cd₃P₂: space group P4_2/nmc, 40 atoms in the primitive cell, 25.45 Å³ per atom, 5.21 g/cm³", "Neighbours: Cd1 has 4 P (1 at 2.59, 2 at 2.65 and 1 at 3.18 Å) [CdP₄ tetrahedron, uneven bonds, angles 100 to 120°]. Cd2 has 4 P (2 at 2.56 and 2 at 2.91 Å, the nearest two 123° apart) [CdP₄ tetrahedron, uneven bonds, angles 97 to 123°]. Cd3 has 4 P (1 at 2.62, 2 at 2.67 and 1 at 3.15 Å) [CdP₄ tetrahedron, uneven bonds, angles 98 to 120°]. P1 has 6 Cd (2 at 2.56, 2 at 2.62 and 2 at 3.18 Å). P2 has 6 Cd (2 at 2.56, 2 at 2.59 and 2 at 3.15 Å). P3 has 6 Cd (2 at 2.65, 2 at 2.67 and 2 at 2.91 Å). The shortest Cd–Cd distance is 3.41 Å.", "Formation energy: −0.096 eV per atom, from hcp Cd (space group P6_3/mmc) and black P (space group Cmce; measured enthalpies usually start from red P or else from white P, which lies higher).", "Magnetism: no moments. No lower state came from starting with parallel spins.", "Band gap (RPBE): none, or under 0.05 eV, as the valence and conduction bands touch or nearly do. They are at most 0.01 eV apart, and the search goes no further. The density of states at the Fermi level, averaged over about 0.1 eV, is under 0.02 per eV per atom."]}, "run_times": {"this_calculation": ["The learned potential PET-MAD, first guess at the structure, which DFT may not use (40 atoms): 13 s on 4 vCPUs (AMD EPYC).", "RPBE single point, 2 runs (40 atoms): 44 s (36 k-points, light settings) and 98 s (18 k-points, spin-polarised) on 4 vCPUs.", "RPBE single point, 3 runs (40 atoms): from 16 s (36 k-points, spin-polarised, light settings) to 30 s (96 k-points) on 16 vCPUs (AMD EPYC), summing to 73 s.", "RPBE relaxation (40 atoms, 36 k-points, 6 steps): 23 s on 16 vCPUs (Intel Xeon).", "RPBE single point with band energies, 2 runs (40 atoms, 54 k-points): 13 s (bands at 4 k-points) and 37 s (bands at 45 k-points) on 16 vCPUs.", "Together these used 49 vCPU-minutes."]}}